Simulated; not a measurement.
{"material": "amorphous Si₄O₅N₂", "defect": "C in place of O", "method": "These results are calculated by density functional theory, in the hybrid HSE06 unless a key names another functional. The film is modelled by 6 periodic cells, with no surface, which were chosen from 32 for a low energy, a wide gap and few dangling bonds. First learned NEP potentials quenched them from the melt at about 4 K/ps and a chosen density, with springs against gas molecules, and the learned PET-MAD-S 1.6 annealed those. r²SCAN then aged each by keeping whichever of over 100 local disturbances lowered it, and r²SCAN+rVV10 relaxed it to zero stress. Plain r²SCAN then relaxed its atoms once more. Each site is a random O atom of a cell. The film only relaxes about the defect, and isn't melted or annealed with it, so an impurity that was there during growth may be bonded otherwise. Our plane-wave PAW DFT code relaxed each charge at fixed volume and spin, first in r²SCAN (500 eV) from distorted starts and from the neighbouring charges' structures, and then in HSE06 (450 eV) from the best of those, at the k-point (¼, ¼, ¼), with Γ too for the band edges. Spin–orbit coupling and zero-point motion are left out. Charged cells have Kumagai and Oba's correction, and vertical levels that of Gake et al., both in our own code, with the film's dielectric constants from perturbation theory in r²SCAN, at Γ in one to three of its cells.", "known_error": "In our tests, mostly on vacancies, H and main-group guests in oxides and nitrides, a site's thermodynamic level in HSE06 moved by 0.05 eV in VASP at the same structures (root mean square), by 0.2 in a cell four times as large, and by 0.2 with 60% more starts, which moved a mean of six sites by 0.1. Most hardly moved, and a few by 1 eV or more. Those starts moved HSE06's vertical levels by 0.4 eV, and formation energies in both HSE06 and r²SCAN by 0.2, apart from two sites in Si₃N₄. Where we compared them, HSE06's gaps of such cells lay from about 1.5 eV under measured ones (SiO₂ and AlN) to about 1 over (Nb₂O₅), so whether a level near an edge is in a real film's gap isn't settled.", "check_against_measurements": "We found no measured level of an identified defect in an amorphous nitride. In HSE06, eleven vertical levels in amorphous oxides were 0.9 eV from measured absorption, photoemission and detrapping energies (root mean square), which misses our bar of 0.6, though an absorption also has the attraction that these leave out. The error in a change was 1.2 eV, against 2.1 for predicting none. HSE06's thermodynamic levels in two silicate glasses failed against redox potentials in melts: under 80% of pairs were in order, and changes were worse than predicting none. A melt compensates each charge and these cells don't, and the errors follow the defect's charge, by about 1 eV for each unit.", "warnings": ["Some of these results are doubtful; see the notes after them."], "definitions": "A level is the Fermi level at which two relaxed charges are equal in energy, whatever barrier lies between them. A vertical level keeps the atoms of its first charge, and has no attraction between electron and hole. Each method's edges are its own highest filled and lowest empty levels of the same cell with nothing added. They can be tail states, and they and the film's own traps can lie on the miscoordinated atoms that a fast quench leaves. U is the level at which a charge gains an electron less that at which it loses one. It is given only at sites where every carrier is on or beside the defect, so its mean needn't be the difference of the mean levels. A carrier counts as spread if under about half of it lies in a sphere of 15 atoms' volume. So small a cell can't hold a shallow, hydrogen-like state. A state with no unpaired electron is spin-restricted. Each method has its own state of each charge, which is the lowest that it found, except that one with a spread carrier has to be 0.7 eV lower to count, and one with a carrier trapped elsewhere 0.5 eV. Charges that weren't tried can be lower, as the film itself can trap further carriers. A bond is any contact within 0.45 Å of the covalent radii's sum that no third atom bridges at over 80°. Formation energies have the Fermi level at the method's own valence edge, and exchange atoms with graphite and O₂ molecules. They leave out what the glass itself gained, where undoing the defect shows a gain. An atom's spin or share is that in its Voronoi cell.", "charges_tried": ["+2", "+1", "0", "−1", "−2"], "site": "5 of 6", "place_angstrom": [8.27, 10.01, 7.29], "bonds_of_the_O_that_was_there_in_r2scan": "Si at 1.59, Si at 1.60 Å", "the_host_cells_atoms_by_number_of_bonds_in_r2scan": {"N": {"2": 1, "3": 19}, "O": {"2": 49, "3": 1}, "Si": {"4": 40}}, "structure_before_relaxing_made_from_the_r2scan_host": {"lattice_angstrom": [[11.436, -0.091, 0.064], [-0.092, 11.406, 0.148], [0.065, 0.148, 11.152]], "positions_angstrom": {"N1": [10.45, 8.49, 7.92], "N2": [9.74, 11.21, 1.17], "N3": [2.96, 6.52, 1.05], "N4": [5.6, 7.33, 1.32], "N5": [2.16, 5.39, 9.82], "N6": [3.51, 3.82, 0.92], "N7": [4.33, 5.38, 3.16], "N8": [11.22, 1.05, 9.98], "N9": [2.45, 9.31, 1.1], "N10": [0.33, 5.61, 5.06], "N11": [7.03, 7.51, 9.93], "N12": [4.31, 1.19, 1.29], "N13": [8.2, 6.93, 7.5], "N14": [7.2, 0.73, 1.1], "N15": [5.28, 9.98, 1.99], "N16": [6.26, 11.31, 6.02], "N17": [2.19, 2.65, 9.19], "N18": [9.1, 6.66, 4.91], "N19": [1.09, 6.95, 7.54], "N20": [9.8, 6.37, 9.81], "O21": [4.19, 5.6, 5.84], "O22": [6.23, 3.07, 0.58], "O23": [2.22, 8.06, 9.94], "O24": [4.86, 5.73, 10.52], "O25": [0.94, 4.33, 7.57], "O26": [7.29, 8.11, 3.23], "O27": [6.69, 2.39, 7.07], "O28": [11.41, 8.08, 5.4], "O29": [8.11, 5.45, 2.86], "O30": [5.93, 6.0, 7.82], "O31": [3.61, 6.83, 8.09], "O32": [10.62, 11.05, 7.28], "O33": [7.74, 1.95, 4.75], "O34": [1.38, 9.65, 6.94], "O35": [5.77, 0.77, 3.4], "O36": [5.89, 3.79, 4.95], "O37": [8.21, 4.31, 6.11], "O38": [3.22, 10.98, 3.24], "O39": [0.96, 0.05, 1.4], "O40": [11.27, 3.72, 9.96], "O41": [10.38, 4.05, 3.48], "O42": [2.35, 0.18, 10.29], "O43": [8.47, 3.08, 1.95], "O44": [10.83, 7.11, 2.96], "O45": [11.01, 2.24, 1.1], "O46": [3.73, 8.16, 3.11], "O47": [1.71, 4.38, 3.02], "O48": [0.44, 7.33, 0.61], "O49": [10.23, 5.76, 7.17], "O50": [0.22, 10.03, 10.8], "O51": [4.71, 2.51, 9.94], "O52": [1.6, 0.58, 7.84], "O53": [6.08, 8.7, 7.55], "O54": [3.87, 2.71, 3.37], "O55": [4.31, 1.54, 7.54], "O56": [10.2, 5.16, 1.26], "O57": [7.99, 11.05, 3.52], "O58": [0.58, 2.87, 4.9], "O59": [7.67, 9.54, 1.24], "O60": [1.11, 0.33, 5.26], "O61": [4.05, 4.14, 7.96], "O62": [9.16, 7.47, 0.86], "O63": [9.38, 10.39, 9.61], "O64": [6.46, 6.28, 4.73], "O65": [7.49, 5.68, 11.44], "O66": [6.15, 11.28, 8.44], "O67": [10.83, 0.9, 3.4], "O68": [8.9, 2.52, 10.7], "O69": [1.83, 1.58, 3.05], "Si70": [0.71, 1.43, 4.19], "Si71": [5.82, 1.01, 7.18], "Si72": [3.29, 4.06, 2.65], "Si73": [7.16, 3.13, 5.7], "Si74": [1.98, 7.77, 0.42], "Si75": [6.14, 6.56, 11.08], "Si76": [6.46, 8.71, 1.93], "Si77": [10.53, 6.76, 1.38], "Si78": [0.43, 4.24, 4.03], "Si79": [8.2, 10.95, 1.85], "Si80": [5.21, 5.24, 4.64], "Si81": [10.77, 6.86, 4.54], "Si82": [9.67, 10.0, 8.05], "Si83": [0.43, 5.59, 6.76], "Si84": [7.76, 6.69, 3.84], "Si85": [3.83, 2.69, 8.61], "Si86": [10.4, 10.98, 10.72], "Si87": [9.7, 7.01, 8.34], "Si88": [2.21, 6.85, 8.86], "Si89": [10.54, 2.49, 10.7], "Si90": [0.77, 11.15, 6.87], "Si91": [4.67, 2.62, 0.38], "Si92": [5.69, 0.29, 1.81], "Si93": [3.62, 9.64, 2.38], "Si94": [8.71, 5.83, 6.33], "Si95": [0.4, 8.38, 6.9], "Si96": [3.38, 1.22, 2.77], "Si97": [1.27, 4.06, 9.17], "Si98": [7.68, 2.35, 0.74], "Si99": [6.68, 10.19, 7.3], "Si100": [4.44, 5.62, 7.44], "Si101": [7.05, 0.5, 4.37], "Si102": [8.53, 6.79, 10.74], "Si103": [6.75, 7.35, 8.24], "Si104": [4.18, 6.84, 2.22], "Si105": [1.48, 10.52, 0.4], "Si106": [1.43, 1.13, 9.33], "Si107": [9.27, 4.42, 2.36], "Si108": [3.35, 5.38, 11.11], "Si109": [11.04, 0.76, 1.8], "C110": [8.27, 10.01, 7.29]}}, "gap_in_hse06_ev": 5.08, "gap_in_r2scan_ev": 4.14, "levels": [{"charges": "+2/+1", "above_valence_edge_in_hse06_ev": 0.91, "below_conduction_edge_in_hse06_ev": 4.17, "above_valence_edge_in_r2scan_ev": 0.2}, {"charges": "+1/0", "above_valence_edge_in_hse06_ev": 1.45, "below_conduction_edge_in_hse06_ev": 3.64, "above_valence_edge_in_r2scan_ev": 0.55}, {"charges": "0/−1", "above_valence_edge_in_hse06_ev": 2.61, "below_conduction_edge_in_hse06_ev": 2.47, "above_valence_edge_in_r2scan_ev": 1.91}, {"charges": "−1/−2", "above_valence_edge_in_hse06_ev": 3.9, "below_conduction_edge_in_hse06_ev": 1.18, "above_valence_edge_in_r2scan_ev": 3.36}], "vertical_levels": [{"from_charge": "+2", "to_charge": "+1", "above_valence_edge_in_hse06_ev": 2.2, "below_conduction_edge_in_hse06_ev": 2.89}, {"from_charge": "+1", "to_charge": "+2", "above_valence_edge_in_hse06_ev": -0.42, "below_conduction_edge_in_hse06_ev": 5.51, "notes_on_hse06": ["Here it lies within the valence band."]}, {"from_charge": "+1", "to_charge": "0", "above_valence_edge_in_hse06_ev": 3.96, "below_conduction_edge_in_hse06_ev": 1.13}, {"from_charge": "0", "to_charge": "−1", "above_valence_edge_in_hse06_ev": 3.8, "below_conduction_edge_in_hse06_ev": 1.28}, {"from_charge": "−1", "to_charge": "0", "above_valence_edge_in_hse06_ev": 1.39, "below_conduction_edge_in_hse06_ev": 3.69}, {"from_charge": "−1", "to_charge": "−2", "above_valence_edge_in_hse06_ev": 5.63, "below_conduction_edge_in_hse06_ev": -0.55, "notes_on_hse06": ["Here it lies within the conduction band."]}, {"from_charge": "−2", "to_charge": "−1", "above_valence_edge_in_hse06_ev": 2.56, "below_conduction_edge_in_hse06_ev": 2.52}], "u_by_charge_in_hse06_ev": {"+1": 0.54, "0": 1.17, "−1": 1.29}, "states_in_hse06": [{"charge": "+2", "unpaired_electrons": 0, "carriers": "on or beside the defect", "lowest_of_the_charges_tried_at_fermi_levels": "below 0.91 eV", "formation_energy_in_r2scan_ev": 7.65, "correction_included_in_hse06_ev": 1.28, "bonds_of_the_added_C": "N at 1.30, Si at 1.86, Si at 1.89 Å", "new_bonds_between_anions": ["N13–C110 at 1.30 Å"], "unpaired_electrons_tried_in_either_method": [0, 2], "starts": {"HSE06": 1, "r²SCAN": 21}, "largest_force_ev_per_angstrom": 0.015, "relaxed_positions_of_atoms_that_moved_over_0.15_angstrom": {"N1": [10.73, 8.49, 7.88], "N10": [-0.08, 5.47, 5.17], "N11": [6.89, 7.59, 10.03], "N13": [8.17, 8.07, 7.71], "N19": [1.3, 6.91, 7.44], "N20": [9.51, 6.39, 9.61], "O21": [4.37, 5.39, 5.91], "O25": [0.81, 4.32, 7.66], "O27": [6.85, 2.45, 6.94], "O28": [11.63, 8.05, 5.32], "O30": [6.19, 6.14, 7.74], "O31": [3.81, 6.77, 8.1], "O32": [10.72, 11.01, 7.04], "O33": [7.88, 1.81, 4.64], "O34": [1.57, 9.67, 6.8], "O36": [6.17, 3.82, 4.76], "O37": [8.61, 4.09, 5.83], "O40": [11.35, 3.72, 10.1], "O41": [10.29, 4.15, 3.41], "O47": [1.69, 4.47, 3.15], "O49": [10.15, 5.9, 7.18], "O53": [5.7, 8.84, 7.71], "O55": [4.46, 1.61, 7.52], "O58": [0.42, 2.83, 4.83], "O60": [1.3, 0.42, 5.23], "O61": [4.33, 4.16, 8.14], "O62": [9.22, 7.56, 0.73], "O63": [9.51, 10.44, 9.47], "O66": [6.3, 11.39, 8.44], "O67": [10.83, 0.74, 3.41], "Si71": [5.97, 1.1, 7.16], "Si73": [7.36, 3.05, 5.52], "Si81": [10.78, 7.05, 4.42], "Si82": [9.9, 9.98, 7.96], "Si87": [9.68, 7.2, 8.26], "Si88": [2.39, 6.8, 8.84], "Si90": [0.91, 11.16, 6.78], "Si94": [9.54, 5.34, 5.69], "Si95": [0.65, 8.37, 6.82], "Si100": [4.69, 5.57, 7.48], "Si103": [6.55, 7.59, 8.37], "Si107": [9.19, 4.51, 2.25], "C110": [8.23, 9.35, 7.48]}}, {"charge": "+1", "unpaired_electrons": 1, "carriers": "on or beside the defect", "lowest_of_the_charges_tried_at_fermi_levels": "above 0.91 eV and below 1.45 eV", "formation_energy_in_r2scan_ev": 7.85, "correction_included_in_hse06_ev": 0.28, "bonds_of_the_added_C": "N at 1.42, Si at 1.80, Si at 1.81 Å", "new_bonds_between_anions": ["N13–C110 at 1.42 Å"], "atoms_with_most_spin": [{"atom": "C110", "spin": 0.62}, {"atom": "N13", "spin": 0.2, "from_the_added_atom_angstrom": 1.4, "bonds": "C at 1.42, Si at 1.74, Si at 1.74 Å"}], "other_minima": [{"uncorrected_energy_over_this_in_hse06_ev": 1.12, "unpaired_electrons": 3, "carriers": "some trapped elsewhere in the film"}], "unpaired_electrons_tried_in_either_method": [1, 3], "starts": {"HSE06": 2, "r²SCAN": 19}, "largest_force_ev_per_angstrom": 0.015, "relaxed_positions_of_atoms_that_moved_over_0.15_angstrom": {"N1": [10.71, 8.5, 7.92], "N10": [-0.08, 5.47, 5.19], "N11": [6.91, 7.59, 10.04], "N13": [8.18, 7.98, 7.64], "N19": [1.28, 6.91, 7.47], "N20": [9.55, 6.39, 9.62], "O21": [4.38, 5.41, 5.93], "O25": [0.82, 4.31, 7.66], "O27": [6.84, 2.44, 6.93], "O28": [11.62, 8.04, 5.34], "O30": [6.19, 6.14, 7.79], "O31": [3.79, 6.77, 8.11], "O32": [10.7, 11.03, 7.09], "O33": [7.87, 1.82, 4.63], "O34": [1.54, 9.66, 6.83], "O36": [6.16, 3.83, 4.76], "O37": [8.6, 4.09, 5.83], "O40": [11.36, 3.71, 10.11], "O47": [1.69, 4.46, 3.17], "O53": [5.73, 8.85, 7.74], "O55": [4.46, 1.61, 7.53], "O58": [0.43, 2.82, 4.85], "O60": [1.28, 0.39, 5.24], "O61": [4.31, 4.16, 8.14], "O63": [9.5, 10.44, 9.48], "O66": [6.34, 11.39, 8.41], "O67": [10.83, 0.74, 3.41], "Si71": [5.97, 1.08, 7.15], "Si73": [7.35, 3.05, 5.52], "Si81": [10.78, 7.04, 4.44], "Si82": [9.81, 9.97, 7.94], "Si83": [0.39, 5.62, 6.91], "Si87": [9.61, 7.23, 8.27], "Si88": [2.37, 6.8, 8.85], "Si94": [9.53, 5.35, 5.72], "Si95": [0.61, 8.38, 6.86], "Si100": [4.69, 5.59, 7.5], "Si103": [6.64, 7.62, 8.35], "C110": [8.25, 9.36, 7.29]}}, {"charge": "0", "unpaired_electrons": 2, "carriers": "on or beside the defect", "lowest_of_the_charges_tried_at_fermi_levels": "above 1.45 eV and below 2.61 eV", "formation_energy_in_r2scan_ev": 8.41, "bonds_of_the_added_C": "Si at 1.77, Si at 1.77 Å", "atoms_with_most_spin": [{"atom": "C110", "spin": 1.66}], "other_minima": [{"uncorrected_energy_over_this_in_hse06_ev": 0.13, "unpaired_electrons": 0}, {"uncorrected_energy_over_this_in_hse06_ev": 0.71, "unpaired_electrons": 0}], "unpaired_electrons_tried_in_either_method": [0, 2], "starts": {"HSE06": 3, "r²SCAN": 22}, "largest_force_ev_per_angstrom": 0.01, "relaxed_positions_of_atoms_that_moved_over_0.15_angstrom": {"N16": [6.11, 11.34, 5.96], "O32": [10.76, 11.07, 7.34], "O42": [2.38, 0.26, 10.44], "O52": [1.73, 0.42, 7.98], "O60": [1.25, 0.41, 5.36], "O66": [5.95, 11.25, 8.38], "Si99": [6.49, 10.17, 7.23]}}, {"charge": "−1", "unpaired_electrons": 1, "carriers": "on or beside the defect", "lowest_of_the_charges_tried_at_fermi_levels": "above 2.61 eV and below 3.90 eV", "formation_energy_in_r2scan_ev": 10.32, "correction_included_in_hse06_ev": 0.36, "bonds_of_the_added_C": "Si at 1.73, Si at 1.73 Å", "atoms_with_most_spin": [{"atom": "C110", "spin": 0.78}], "other_minima": [{"uncorrected_energy_over_this_in_hse06_ev": 0.11, "unpaired_electrons": 1}], "unpaired_electrons_tried_in_either_method": [1], "starts": {"HSE06": 2, "r²SCAN": 21}, "largest_force_ev_per_angstrom": 0.013, "relaxed_positions_of_atoms_that_moved_over_0.15_angstrom": {"N16": [6.09, 11.36, 5.96], "O32": [10.75, 11.1, 7.4], "O52": [1.74, 0.49, 7.9], "C110": [8.34, 9.94, 6.82]}}, {"charge": "−2", "unpaired_electrons": 0, "lowest_of_the_charges_tried_at_fermi_levels": "above 3.90 eV", "formation_energy_in_r2scan_ev": 13.68, "correction_included_in_hse06_ev": 1.39, "bonds_of_the_added_C": "Si at 1.71, Si at 1.71, Si at 1.92 Å", "unpaired_electrons_tried_in_either_method": [0], "starts": {"HSE06": 1, "r²SCAN": 8}, "largest_force_ev_per_angstrom": 0.023, "relaxed_positions_of_atoms_that_moved_over_0.15_angstrom": {"N1": [10.46, 8.36, 8.06], "N13": [8.23, 6.65, 7.65], "N16": [6.11, 11.35, 6.05], "O30": [5.96, 6.31, 7.7], "O32": [10.37, 10.89, 7.33], "O34": [1.25, 9.66, 7.01], "O39": [1.04, 0.2, 1.34], "O49": [10.29, 5.61, 7.19], "O52": [1.37, 0.65, 7.77], "O53": [5.49, 8.8, 7.76], "O55": [4.23, 1.69, 7.45], "O60": [0.81, 0.25, 5.3], "O61": [4.15, 4.26, 8.05], "O66": [5.94, 11.4, 8.48], "O69": [1.97, 1.46, 3.27], "Si82": [9.42, 9.75, 8.11], "Si87": [9.71, 6.85, 8.42], "Si90": [0.5, 11.1, 6.93], "Si99": [6.39, 10.14, 7.44], "Si100": [4.52, 5.76, 7.46], "Si103": [6.89, 7.77, 8.11], "C110": [7.88, 9.3, 7.51]}}], "notes_on_the_results": {"warnings": ["HSE06 often shares a hole between two O in silica, as at five of our six sites of Al there, where spin resonance finds it on one."]}}